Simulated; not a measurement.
{"material": "amorphous Sb₅₃Se₃₀S₁₁Te₆", "family": "selector and phase-change alloys", "design": {"base": "Sb", "second": "Te", "second_percent": 6, "third": "S", "third_percent": 11, "fourth": "Se", "fourth_percent": 30}, "nominal_atomic_percent": {"S": 11.0, "Sb": 53.0, "Se": 30.0, "Te": 6.0}, "method": "One cell of this glass, which learned potentials quenched from the melt and DFT then relaxed. One cell's values scatter about the glass's. The melts were cooled under a load, which was chosen to bring six trial glasses near their measured densities. So fast a quench leaves more disorder than a real glass has, and the composition may really crystallise or unmix. VASP then calculated the cells in r²SCAN+rVV10 at one k-point, without spin. A cell counts as relaxed if no force is over 0.15 eV/Å. A learned potential proposes how the ions follow a strain or a field, and directions in which it slides are pinned. That can leave one cell's modulus a fifth too high. The moduli are Voigt's averages, an upper bound. Neighbours are counted within 0.4 Å of the sum of their covalent radii but not across four-membered rings, and their means are over the atoms. The mean bond length averages each kind of bond's median. The formation energy is from the elements' crystals and molecules, whose runs had their own cutoff and k-meshes, with no correction. The electrons' responses are plain r²SCAN's. The spectrum is of independent electrons on a finer mesh, with the empty bands raised by HSE06's shift. Tauc's line is fitted where α is 100,000 to 400,000 per cm. The index is at 1550 nm, from that spectrum alone. The index leaves out the defects' absorption, below the Tauc gap or under 0.25 eV in r²SCAN. A nearly gapless cell's index can be a fifth from the others'.", "check_against_measurements": {"summary": "Against measurements on chalcogenide films and glasses, this method's mean error, and its root-mean-square error in a change, were: density 3% low and 4% (32 cases, and 1 with no value); Young's modulus 14% low and 20% (32 cases); index 7% high and 11% (18 cases); dielectric constant κ 4% high and 24% (8 cases, and 2 with no value); Tauc gap 22% low and 29% (27 cases). Over amorphous materials of all sorts, they were 1% high and 2% for 50 bond lengths, and 1% high and 13% for 53 coordination numbers. Between like materials the Tauc gap did no better than predicting no change. There were too few cases to judge dielectric constant κ. No formation energy or thermal conductivity was compared.", "properties": {"density": {"bar": "met", "least_change_taken_as_resolved": "10%"}, "Young's modulus": {"bar": "missed, with an error in a change of 20%, against a bar of 13% and 44% for predicting no change", "least_change_taken_as_resolved": "22%"}, "refractive index": {"bar": "missed, with an error in a change of 11%, against a bar of 3.5% and 22% for predicting no change", "least_change_taken_as_resolved": "13%"}, "mean bond length": {"bar": "missed, with an error in a change of 2.7% among films, against a bar of 2% and 22% for predicting no change", "least_change_taken_as_resolved": "4%"}, "mean coordination number": {"bar": "missed, with an error in a change of 13% (15% among films), against a bar of 10% and 69% for predicting no change", "least_change_taken_as_resolved": "17%"}}, "failed": {"Tauc gap, between like materials": "an error in a change of 29%, against a bar of 9% and 24% for predicting no change"}}, "atoms_in_the_cell": {"S": 11, "Sb": 52, "Se": 29, "Te": 6}, "density_g_per_cm3": 5.401, "youngs_modulus_gpa": 24.484, "mean_coordination": 2.714, "mean_bond_length_angstrom": 2.743, "formation_energy_ev_per_atom": -0.079, "bulk_modulus_gpa": 21.395, "shear_modulus_gpa": 9.35, "failures": [], "structure_from_the_learned_potential": {"cubic_cell_side_angstrom": 14.169, "positions_angstrom": {"S": [[0.992, 10.842, 13.294], [3.726, 7.524, 8.149], [1.102, 5.423, 3.517], [6.358, 6.933, 4.58], [9.456, 9.151, 0.555], [4.632, 13.572, 1.555], [4.047, 4.266, 8.252], [5.314, 11.504, 8.58], [10.637, 6.752, 7.96], [5.283, 4.771, 1.831], [5.899, 3.31, 5.031]], "Sb": [[5.132, 10.65, 0.928], [7.286, 0.929, 13.186], [3.043, 13.785, 13.927], [3.384, 9.626, 9.381], [5.405, 7.795, 0.612], [1.93, 3.8, 0.828], [4.021, 2.601, 6.439], [6.051, 5.342, 9.226], [9.882, 2.396, 0.481], [13.989, 2.14, 13.974], [8.519, 6.841, 6.315], [11.181, 11.96, 3.702], [6.689, 13.257, 4.918], [13.654, 7.874, 9.07], [10.087, 4.5, 8.885], [12.085, 1.153, 3.663], [7.884, 10.634, 13.356], [4.533, 5.192, 4.103], [1.169, 4.852, 10.785], [10.985, 7.603, 3.261], [7.78, 7.821, 2.294], [5.117, 1.98, 1.8], [10.559, 7.512, 13.164], [0.133, 8.498, 13.105], [4.091, 11.555, 12.399], [9.433, 8.646, 9.514], [8.211, 13.128, 0.911], [13.035, 11.981, 14.114], [6.122, 8.462, 12.062], [13.949, 11.895, 9.353], [12.789, 1.561, 10.036], [8.022, 4.724, 2.737], [0.392, 7.687, 2.998], [7.201, 10.615, 3.315], [5.269, 9.636, 5.262], [5.964, 4.573, 12.824], [1.54, 7.349, 6.925], [13.494, 4.916, 5.238], [0.559, 13.917, 1.321], [4.348, 1.393, 10.322], [1.388, 0.264, 5.794], [10.068, 2.422, 5.336], [9.753, 13.067, 8.176], [3.921, 2.485, 13.316], [13.249, 11.323, 5.613], [13.177, 13.695, 7.241], [7.462, 11.446, 7.043], [2.456, 10.161, 1.862], [9.691, 0.34, 11.597], [3.507, 12.81, 7.53], [6.103, 13.382, 11.197], [8.367, 6.767, 11.438]], "Se": [[2.217, 7.847, 0.621], [3.401, 8.56, 3.783], [12.741, 10.466, 2.142], [9.631, 13.954, 5.682], [0.964, 2.212, 10.939], [5.412, 0.762, 7.698], [7.187, 8.289, 8.071], [12.931, 5.527, 10.029], [10.295, 5.226, 4.189], [8.529, 1.947, 2.687], [1.461, 8.076, 10.83], [12.591, 13.381, 11.146], [1.81, 10.48, 7.492], [10.681, 13.777, 0.496], [12.866, 7.731, 5.223], [0.927, 12.678, 4.001], [0.101, 2.259, 4.57], [7.952, 4.374, 7.287], [12.643, 6.812, 1.417], [1.123, 4.753, 7.099], [11.694, 3.168, 7.293], [9.017, 4.967, 0.389], [11.098, 2.598, 11.831], [2.889, 2.216, 3.012], [6.75, 3.235, 10.687], [8.723, 1.089, 9.253], [4.278, 12.114, 4.899], [4.418, 6.159, 11.463], [0.379, 5.325, 13.177]], "Te": [[2.432, 13.28, 10.345], [12.289, 3.316, 1.822], [11.692, 10.457, 7.958], [11.761, 9.541, 11.65], [8.685, 11.369, 10.749], [9.486, 10.078, 5.173]]}}, "structure_relaxed_by_dft": {"cubic_cell_side_angstrom": 14.414, "positions_angstrom": {"S": [[0.872, 11.196, 13.459], [3.548, 7.566, 8.199], [1.123, 5.522, 3.655], [6.535, 7.25, 4.691], [10.088, 9.072, 0.209], [4.136, 13.896, 1.706], [4.165, 4.409, 8.324], [5.497, 11.743, 8.734], [11.054, 6.883, 7.94], [5.501, 4.685, 1.777], [6.04, 3.272, 5.123]], "Sb": [[5.382, 10.922, 1.006], [7.466, 0.963, 13.465], [2.781, 14.066, 14.136], [3.302, 9.535, 9.654], [5.55, 8.031, 0.835], [1.897, 3.924, 0.643], [4.264, 2.634, 6.683], [6.132, 5.428, 9.466], [10.048, 2.517, 0.48], [14.11, 2.242, 14.105], [8.483, 7.145, 6.338], [11.579, 12.145, 3.878], [6.893, 13.445, 5.132], [13.221, 7.697, 9.176], [10.403, 4.681, 8.862], [12.334, 1.271, 3.712], [8.374, 10.595, 13.698], [4.321, 4.641, 3.904], [1.061, 4.913, 10.879], [11.301, 7.921, 3.203], [7.864, 7.902, 2.59], [5.156, 1.832, 1.622], [10.884, 7.228, 13.149], [0.313, 8.818, 13.328], [4.094, 11.859, 12.736], [9.333, 8.828, 9.607], [8.455, 13.81, 1.338], [13.031, 12.07, 14.296], [6.52, 8.709, 12.619], [14.319, 12.074, 9.584], [12.957, 1.591, 10.252], [8.098, 5.032, 2.703], [0.483, 7.811, 3.083], [7.54, 11.059, 3.442], [5.486, 9.916, 5.302], [5.936, 4.553, 12.934], [1.408, 7.562, 6.994], [13.68, 4.956, 5.288], [0.189, 14.184, 1.16], [4.485, 1.363, 10.452], [1.413, 0.387, 6.112], [10.19, 2.534, 5.337], [9.901, 13.324, 8.25], [3.857, 2.486, 13.466], [13.727, 11.535, 5.75], [13.475, 13.834, 7.462], [7.606, 11.586, 7.262], [2.679, 10.445, 1.957], [9.863, 0.178, 11.917], [3.641, 12.954, 7.692], [6.161, 13.603, 11.555], [8.459, 6.866, 11.593]], "Se": [[2.361, 8.246, 0.505], [3.537, 8.84, 3.876], [13.094, 10.739, 2.245], [9.814, 14.34, 5.814], [0.937, 2.26, 11.152], [5.617, 0.803, 7.954], [6.967, 8.253, 8.255], [12.898, 5.266, 10.543], [10.37, 5.664, 4.195], [8.624, 1.759, 2.626], [1.239, 8.355, 10.862], [12.87, 13.659, 11.331], [1.951, 10.735, 7.741], [10.954, 14.045, 0.689], [13.131, 7.997, 5.115], [1.118, 13.118, 4.268], [0.088, 2.369, 4.697], [8.192, 4.661, 7.315], [13.022, 6.994, 1.409], [0.879, 5.002, 7.318], [11.849, 3.135, 7.282], [9.067, 4.995, 0.307], [11.178, 2.502, 12.048], [3.093, 2.411, 3.136], [6.815, 3.159, 10.876], [8.891, 0.899, 9.55], [4.435, 12.387, 5.07], [4.36, 6.02, 11.51], [0.65, 5.561, 13.35]], "Te": [[2.514, 13.469, 10.513], [12.448, 3.418, 1.853], [12.192, 10.442, 8.161], [11.895, 9.205, 11.345], [8.836, 11.341, 10.973], [9.81, 10.332, 5.275]]}}, "run_times": ["melt and quench on a learned NEP in LAMMPS, and an anneal on PET-MAD-S 1.6, 6 runs (98 to 102 atoms): 738 to 1,256 s each on 4 vCPUs (AMD EPYC, Intel Xeon).", "r²SCAN+rVV10 relaxation in VASP, 5 runs (98 to 102 atoms): 773 to 2,023 s each on 16 vCPUs (AMD EPYC, Intel Xeon).", "r²SCAN response to a field in VASP, 4 runs (98 to 102 atoms): 3,424 to 5,054 s each on 16 vCPUs (AMD EPYC, Intel Xeon).", "r²SCAN+rVV10 force constants in VASP, 3 runs (98 to 102 atoms): 707 to 1,087 s each on 16 vCPUs (AMD EPYC, Intel Xeon).", "r²SCAN+rVV10 elastic constants in VASP, 5 runs (98 to 102 atoms): 840 to 2,358 s each on 16 vCPUs (AMD EPYC, Intel Xeon).", "HSE06 levels in VASP, 4 runs (98 to 102 atoms): 191 to 313 s each on 16 vCPUs (AMD EPYC).", "r²SCAN optical spectrum in VASP, 4 runs (98 to 102 atoms): 622 to 693 s each on 16 vCPUs (AMD EPYC, Intel Xeon)."]}